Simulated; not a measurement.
{"formula": "Hf3Rh2Zn3", "space_group": "P-62m", "property": "orbital make-up of the electronic states", "method": {"name": "r²SCAN, with Löwdin's projections of the states", "program": "our DFT code", "known_error": "In our tests on 61 crystals, our DFT code and VASP agreed within 0.05 eV on a centre and 1 point on a share nine times in ten, but another choice of orbitals often changes a share by 10 to 60% of itself, and typically moves a centre by 0.1 eV, or by 0.3 for an early metal's d and 0.7 for a metal's p."}, "notes": ["Our DFT code projects the states on free atoms' orbitals, made orthogonal by Löwdin's method, and our own script averages over energy, so counts and shares are approximate.", "A shell's centre is the mean energy of the middle 80% of its filled states, over all its element's atoms, and its marks are the means around their 10% and 90% points. Its count includes its share of the bonds, so a formally empty shell has one too.", "In our tests against measurement (in arXiv:1505.05245 and arXiv:2007.11150), r²SCAN put the d states of Zn and Cd 1.6 to 3.2 eV too high.", "Energies are from the Fermi level, and states are counted down to −12 eV, or −17 for Hf 5d and Zn 3d. A shell may have gaps between its marks, so its centre is a mean and needn't be a level. Weight in a distant band can pull a mark far out, and the centre too.", "Densities of states are of both spins, and are converged to about 5%, except beside narrow peaks and in dips. Those at the Fermi level are averaged over about 0.1 eV, so beside a steep edge they take in its tail.", "The rest of the states lies in shells that aren't named, such as most elements' outer s, or in no orbital, as between the atoms. Most metals' empty p shells aren't projected on, so their neighbours' counts and shares take in part of that weight.", "These states are calculated without spin–orbit coupling, which would split Hf 5d."], "structure": {"cell": {"a": 6.993, "c": 3.303}, "sites": [["Hf", "3f", 0.4156, 0, 0], ["Rh", "2d", "1/3", "2/3", 0.5], ["Zn", "3g", 0.7765, 0, 0.5]], "relaxed_in": "r²SCAN", "starting_structure": "a calculated one from the Alexandria database"}, "values": {"filled_shells": {"Hf 5d": {"electrons_per_atom": 3.2, "centre_eV": -2.62, "lower_mark_eV": -5.4, "upper_mark_eV": -0.4}, "Rh 4d": {"electrons_per_atom": 8.3, "centre_eV": -3.39, "lower_mark_eV": -4.7, "upper_mark_eV": -1.8}, "Zn 3d": {"electrons_per_atom": 9.9, "centre_eV": -7.34, "lower_mark_eV": -7.6, "upper_mark_eV": -7.1}}, "states_at_the_fermi_level_per_eV_per_atom": 0.53, "mean_states_per_eV_per_atom_in_ranges_from_the_fermi_level": {"−1.5 to 0 eV": 0.57, "−0.3 to 0 eV": 0.48, "0 to 0.3 eV": 0.62, "0 to 1.5 eV": 0.57}, "shares_at_the_fermi_level_percent": {"Hf 5d": 53, "Rh 4d": 12, "Zn 3d": 1, "the rest": 34}, "states_at_the_fermi_level_per_eV_per_atom_of_its_element": {"Hf 5d": 0.75, "Rh 4d": 0.25, "Zn 3d": 0.01}}, "ground_state": {"method": "r²SCAN", "program": "our DFT code", "energy_above_hull_meV_per_atom": 85, "magnetic_order": "none"}, "notes_on_the_results": {"notes": ["Within 1.5 eV of the Fermi level the density of states, per eV and atom and averaged over about 0.1 eV, is highest (0.79) at +1.40 eV. Within 1.5 eV of the Fermi level it is lowest (0.39) at +0.95 eV."]}, "run_times": {"this_property": ["Our DFT code, r²SCAN single point with density of states (8 atoms, 396 k-points, 2,420-point k-mesh for the density of states): 2.4 min on 4 vCPUs (Intel Xeon)."]}}